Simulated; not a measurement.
{"formula": "Ba3Sc2WO9", "space_group": "P-3m1", "property": "surface energy and band edges", "of": {"face": "(1 0 -1 1)", "termination": "half a plane of BaO, with ScO2 at 0.76 Å beneath it as cut"}, "method": {"name": "r²SCAN on a slab, with HSE06 for the band edges that are marked so", "program": "dft", "known_error": "In our tests on ten faces, ionisation energies were on average 0.4 eV off in HSE06 and 0.8 in r²SCAN, and up to 1.1 and 1.7 too low (MgO), and seven faces' affinities 0.3 and 0.4 eV off on average, and up to 0.9 and 1.2; the surface energy is untested."}, "notes": ["The band edges are the crystal's own, and leave out the face's states in the gap.", "The cut leaves half of one plane on each side, and a face that ends in a whole plane can have very different values.", "The cut breaks 23.6 Ba–O (2.86 to 2.96 Å) and 9.8 Sc–O (2.02 to 2.23 Å) bonds per nm², for the two new faces together.", "The slab is bare and stoichiometric. A learned potential (PET-OMat) chose its cut and starting positions, from which r²SCAN relaxed it, with its middle held. A reconstruction may have been missed.", "The values leave out spin–orbit coupling.", "The remaining notes are on the crystal's structure and ground state.", "The gap in r²SCAN is typically 20 to 30% too narrow, by our tests."], "caution": "Some of these results are doubtful; see the notes after them.", "values": {"surface_energy_J_per_m2": 1.34, "ionisation_energy_eV": 4.96, "electron_affinity_eV": 2.05, "ionisation_energy_hse06_eV": 5.61, "electron_affinity_hse06_eV": 1.74, "gap_at_face_eV": 2.56, "filled_surface_states_above_valence_top_eV": 0.35, "tensile_surface_stress_averaged_over_directions_N_per_m": 0.2, "outer_atoms_move_out_from_slab_middle_A": {"Ba": 0.01, "O": 0.63}}, "structure": {"cell": {"a": 5.823, "c": 7.149}, "sites": [["Ba", "1a", 0, 0, 0], ["Ba", "2d", "1/3", "2/3", 0.3243], ["Sc", "2d", "1/3", "2/3", 0.8431], ["W", "1b", 0, 0, 0.5], ["O", "3e", 0.5, 0, 0], ["O", "6i", 0.157, 0.843, 0.6546]], "relaxed_in": "r²SCAN", "starting_structure": "a calculated one, made by putting other elements into a structure from the Materials Project or the Crystallography Open Database and relaxing it with the learned potential PET-OMat", "slab": {"atoms": 150, "thickness_A": 20.6, "surface_cell": {"a": 5.82, "b": 17.5, "gamma": 90.0}}}, "ground_state": {"method": "r²SCAN", "program": "dft", "energy_above_hull_meV_per_atom": 0, "magnetic_order": "none"}, "notes_on_the_results": {"notes": ["Relaxing moves O atoms by up to 1.1 Å, so the values are of a face that has rearranged, and may no longer end as it was cut.", "Another cut of this face gives 1.32 J/m², as the mean of its two sides."]}, "run_times": {"this_property": ["The learned potential PET-OMat, first guess at the structure, which DFT may not use (15 atoms): 9 s on 4 vCPUs (AMD EPYC).", "The learned potential PET-OMat, screening and relaxations of candidate slabs, 3 runs (at most 128 atoms): from 91 s (1 face) to 11 min (12 faces) on 16 vCPUs, summing to 15 min.", "r²SCAN single point, 4 runs (16 k-points, cell with vacuum): from 15 s (45 atoms) to 66 s (75 atoms) on 16 vCPUs, summing to 2.9 min.", "r²SCAN single point, 4 runs: from 8 s (15 atoms, 60 k-points) to 29 s (30 atoms, 48 k-points) on 4 vCPUs, summing to 69 s.", "r²SCAN relaxation in a fixed cell (45 atoms, 9 k-points, cell with vacuum, 8 steps): 22 s on 16 vCPUs (AMD EPYC).", "r²SCAN relaxation in a fixed cell (75 atoms, 9 k-points, cell with vacuum, 8 steps): 6 s on one H100 GPU.", "r²SCAN single point with band energies, 4 runs (cell with vacuum): from 87 s (75 atoms, 16 k-points, bands at 18 k-points) to 3.8 min (150 atoms, 8 k-points, bands at 18 k-points) on 16 vCPUs, summing to 9.4 min.", "r²SCAN single point with band energies (15 atoms, 4×4×4 k-mesh, bands at 1 k-point): 8 s on 4 vCPUs (AMD EPYC).", "HSE06 single point, 5 runs: from 12 s (15 atoms, 4×4×4 k-mesh) to 2.5 min (90 atoms, 3 k-points, cell with vacuum) on 16 vCPUs, summing to 6.8 min.", "r²SCAN single point, 9 runs (cell with vacuum): from 12 s (45 atoms, 12 k-points) to 98 s (150 atoms, 8 k-points) on 16 vCPUs, summing to 5.2 min.", "r²SCAN single point (45 atoms, 6 k-points, cell with vacuum): 28 s on 4 vCPUs (AMD EPYC).", "r²SCAN relaxation in a fixed cell, 6 runs (cell with vacuum): from 27 s (45 atoms, 9 k-points, 7 steps) to 2.0 min (150 atoms, 3 k-points, 8 steps) on 16 vCPUs, summing to 5.2 min.", "r²SCAN single point with band energies (15 atoms, 36 k-points, bands at 1 k-point): 6 s on 4 vCPUs (Intel Xeon 6975P-C).", "Together these used 12 vCPU-hours and 6 s of an H100.", "These runs were for 4 cuts of its faces together."]}}